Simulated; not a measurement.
{"formula": "PdAu6Zn8", "space_group": "R-3", "property": "orbital make-up of the electronic states", "method": {"name": "r²SCAN, with Löwdin's projections of the states", "program": "our DFT code", "known_error": "In our tests on 61 crystals, our DFT code and VASP agreed within 0.05 eV on a centre and 1 point on a share nine times in ten, but another choice of orbitals often changes a share by 10 to 60% of itself, and typically moves a centre by 0.1 eV, or by 0.3 for an early metal's d and 0.7 for a metal's p."}, "notes": ["Our DFT code projects the states on free atoms' orbitals, made orthogonal by Löwdin's method, and our own script averages over energy, so counts and shares are approximate.", "A shell's centre is the mean energy of the middle 80% of its filled states, over all its element's atoms, and its marks are the means around their 10% and 90% points. Its count includes its share of the bonds, so a formally empty shell has one too.", "In our tests against measurement (in arXiv:1505.05245 and arXiv:2007.11150), r²SCAN put the d states of Zn and Cd 1.6 to 3.2 eV too high.", "Energies are from the Fermi level, and states are counted down to −12 eV, or −17 for Zn 3d. A shell may have gaps between its marks, so its centre is a mean and needn't be a level. Weight in a distant band can pull a mark far out, and the centre too.", "Densities of states are of both spins, and are converged to about 5%, except beside narrow peaks and in dips. Those at the Fermi level are averaged over about 0.1 eV, so beside a steep edge they take in its tail.", "These states are calculated without spin–orbit coupling, which would split Au 5d."], "caution": "Some of these results are doubtful; see the notes after them.", "structure": {"cell": {"a": 7.528, "c": 15.889}, "sites": [["Pd", "3a", 0, 0, 0], ["Au", "18f", 0.0011, 0.3511, 0.9401], ["Zn", "6c", 0, 0, 0.3356], ["Zn", "18f", 0.0009, 0.3068, 0.1132]], "relaxed_in": "r²SCAN", "starting_structure": "a calculated one from the Alexandria database"}, "values": {"filled_shells": {"Pd 4d": {"electrons_per_atom": 9.6, "centre_eV": -2.41, "lower_mark_eV": -5.1, "upper_mark_eV": -1.4}, "Au 5d": {"electrons_per_atom": 9.8, "centre_eV": -5.06, "lower_mark_eV": -7.1, "upper_mark_eV": -3.7}, "Zn 3d": {"electrons_per_atom": 10.0, "centre_eV": -7.5, "lower_mark_eV": -8.0, "upper_mark_eV": -6.5}}, "states_at_the_fermi_level_per_eV_per_atom": 0.31, "mean_states_per_eV_per_atom_in_ranges_from_the_fermi_level": {"−1.5 to 0 eV": 0.32, "−0.3 to 0 eV": 0.32, "0 to 0.3 eV": 0.31, "0 to 1.5 eV": 0.27}, "shares_at_the_fermi_level_percent": {"Au 5d": 8, "Pd 4d": 7, "Zn 3d": 1, "the rest": 85}, "states_at_the_fermi_level_per_eV_per_atom_of_its_element": {"Pd 4d": 0.3, "Au 5d": 0.059, "Zn 3d": 0.006}}, "ground_state": {"method": "r²SCAN", "program": "our DFT code", "energy_above_hull_meV_per_atom": 79, "magnetic_order": "none"}, "notes_on_the_results": {"notes": ["Within 1.5 eV of the Fermi level the density of states, per eV and atom and averaged over about 0.1 eV, is highest (0.44) at the lower end of that range. Within 1.5 eV of the Fermi level it is lowest (0.20) at +1.30 eV.", "The rest of the states lies in shells that aren't named, such as most elements' outer s, or in no orbital, as between the atoms. At the Fermi level it is so large that the named shells are a poor description. Most metals' empty p shells aren't projected on, so their neighbours' counts and shares take in part of that weight."]}, "run_times": {"this_property": ["Our DFT code, r²SCAN single point with density of states (15 atoms, 6×6×6 k-mesh, 11×11×11 k-mesh for the density of states): 51 s on 16 vCPUs (Intel Xeon)."]}}